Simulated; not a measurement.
{"material": "amorphous Ge₂₀Sb₅S₄₈Te₂₇", "nominal_atomic_percent": {"Ge": 20.0, "S": 48.0, "Sb": 5.0, "Te": 27.0}, "how_its_cells_were_made": "A learned potential (a NEP) cooled 6 melts of about 100 atoms (starting temperature 1200 K) at 0.7 K/ps, under 0.3 GPa, and another, PET-MAD, annealed them. VASP, in r²SCAN+rVV10 without spin, then relaxed each glass's atoms and volume at 0 K. The melts were cooled under a load, which was chosen to bring six trial glasses near their measured densities. So fast a quench leaves more disorder than a real glass has, and the composition may really crystallise or unmix.", "cell": "Number 2 of 6. One cell's values scatter about the glass's.", "atoms_in_the_cell": {"Ge": 20, "S": 48, "Sb": 6, "Te": 27}, "structure": {"method": "A learned potential's quench, last relaxed in r²SCAN+rVV10 by our DFT code.", "cubic_cell_side_angstrom": 14.522, "positions_angstrom": {"Ge": [[0.79, 9.38, 3.76], [6.99, 6.56, 12.68], [0.36, 4.79, 1.11], [10.84, 9.15, 2.05], [9.13, 13.69, 4.93], [11.92, 3.29, 0.13], [13.23, 5.51, 9.29], [11.36, 6.0, 7.13], [5.03, 5.63, 5.32], [5.79, 7.04, 7.69], [13.54, 2.13, 2.92], [2.15, 7.1, 4.82], [9.16, 4.03, 13.75], [11.35, 11.93, 2.91], [7.51, 1.52, 6.8], [4.18, 6.79, 10.68], [12.51, 14.24, 5.22], [1.15, 5.34, 11.77], [14.02, 8.3, 0.86], [8.21, 5.06, 6.32]], "S": [[11.15, 2.19, 7.47], [5.92, 5.41, 11.11], [13.7, 4.37, 2.99], [2.97, 8.84, 3.65], [7.89, 3.46, 7.85], [13.51, 8.74, 13.25], [9.65, 13.38, 2.78], [12.15, 7.39, 1.66], [6.91, 4.75, 4.49], [5.46, 7.82, 5.6], [11.08, 10.07, 4.09], [3.95, 13.02, 4.76], [10.83, 13.13, 6.2], [4.8, 5.05, 7.46], [13.98, 14.09, 6.85], [2.56, 5.6, 9.84], [10.96, 5.38, 9.25], [12.53, 10.62, 8.97], [5.32, 1.56, 6.31], [12.8, 1.41, 0.93], [1.48, 10.24, 8.86], [14.21, 3.94, 10.46], [11.62, 14.5, 10.04], [3.25, 7.93, 12.36], [9.13, 6.0, 12.68], [13.77, 7.52, 10.07], [10.23, 5.05, 5.44], [13.22, 13.02, 3.45], [12.02, 1.81, 4.53], [0.57, 10.75, 5.46], [13.45, 4.73, 13.92], [6.85, 8.76, 12.44], [0.0, 7.34, 4.25], [5.03, 8.36, 9.27], [13.5, 5.36, 7.06], [7.33, 12.48, 5.5], [11.29, 11.02, 0.87], [11.16, 8.18, 6.9], [0.07, 10.22, 1.85], [8.17, 0.1, 8.37], [3.19, 5.2, 4.15], [2.22, 7.5, 6.98], [10.81, 2.85, 12.75], [5.84, 6.28, 0.06], [10.18, 4.19, 1.23], [8.01, 6.84, 7.7], [8.62, 1.34, 4.88], [1.22, 6.86, 0.99]], "Sb": [[10.77, 8.98, 9.38], [9.87, 1.64, 9.46], [13.16, 1.24, 8.57], [14.05, 8.93, 7.96], [4.97, 8.53, 14.02], [2.67, 10.0, 6.74]], "Te": [[1.35, 14.32, 10.0], [4.38, 11.82, 10.77], [6.9, 9.58, 2.86], [5.08, 0.61, 4.09], [9.63, 14.28, 12.95], [2.58, 3.49, 0.85], [3.96, 0.11, 1.0], [0.49, 10.43, 12.44], [8.03, 0.74, 0.43], [10.69, 10.63, 12.06], [8.32, 11.93, 12.23], [1.22, 1.06, 3.76], [8.63, 7.95, 1.52], [1.43, 13.79, 1.75], [8.14, 10.35, 6.32], [8.78, 11.04, 8.92], [5.24, 1.31, 9.67], [5.3, 14.28, 11.87], [1.01, 0.02, 12.78], [6.85, 2.85, 13.66], [2.58, 2.22, 9.54], [13.44, 12.72, 12.58], [5.22, 12.16, 8.27], [3.0, 13.36, 6.9], [2.59, 3.05, 12.61], [6.93, 11.9, 1.38], [4.48, 12.05, 0.07]]}}, "density": {"method": "The volume that VASP's r²SCAN+rVV10 gave after the learned potential's quench.", "known_error": "It was about 4% under the measured density in 32 chalcogenide glasses and films.", "g_per_cm3": 3.89}, "thermal_conductivity": {"method": "Calculated by the harmonic theory of Allen and Feldman, in r²SCAN+rVV10 without spin, by our plane-wave PAW DFT code. That relaxed the cell's atoms again at its volume, to 0.003 eV/Å, and found its force constants by perturbation theory, at 300 eV and Γ. They were interpolated to 4×4×4 wavevectors. The long-ranged forces of the Born charges are left out in this cell, where the filled and empty levels at that k-point, which may be a defect's, lie within 0.5 eV, and the levels there are smeared by 0.05 eV. A mode's diffusivity sums its couplings to the others by the heat flux, and we gave that sum's delta function a Gaussian's standard deviation of 0.48 meV, which is four spacings of the lower half of the modes. The modes have Bose–Einstein statistics, and the structure is frozen at every temperature. Anharmonicity, the long free paths of sound waves, any electrons' heat and a film's interfaces are left out.", "known_error": "It usually reads low, and it failed its check on changes. For about 35 chalcogenide glasses and films at room temperature, it gave a median of about 0.75 of the measured value, and 0.6 to 1.15 for eight in ten. Most bulk selenides read about 0.7, as did Ge₂Sb₂Te₅, the best-measured film, while one laboratory's films and two Te-rich glasses mostly read high. It followed the changes among bulk Ge–Ga–Se glasses, but among like tellurides it did worse than assuming none. Other temperatures are unchecked, and many such glasses soften or crystallise below 600 K.", "at_300_k_w_per_m_k": 0.132, "along_x_y_and_z_at_300_k_w_per_m_k": [0.155, 0.128, 0.112], "by_temperature_w_per_m_k": {"100 K": 0.116, "150 K": 0.124, "200 K": 0.128, "250 K": 0.131, "300 K": 0.132, "400 K": 0.133, "500 K": 0.134, "600 K": 0.134}}, "run_times": ["r²SCAN+rVV10 relaxation, perturbation theory and Allen–Feldman sums in our DFT code (101 atoms): 748 s on 16 vCPUs (AMD EPYC)."]}